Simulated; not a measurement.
{"formula": "La2S3", "space_group": "Pnma", "property": "point defect", "of": {"defect": "interstitial S"}, "method": {"name": "DD-RSH-CAM supercell at one k-point, with the atoms held where r²SCAN+rVV10 left them after a search in PBEsol, and corrected for its size", "program": "VASP 6.6.1, with our DFT code for the band gap and the permittivities, and pydefect 0.10.1 for the correction"}, "notes": ["Charges from +2 to −2 were calculated, in a supercell of 80 atoms whose images lie 11.2 Å apart. There, at one mean-value k-point, away from Γ, VASP relaxed 20 defect structures with PBEsol, and then, with r²SCAN+rVV10, the best at each charge that the defect held. A relaxation stops, often at its first step in the second functional, once it is predicted to gain under 4 meV more in the first or 8 meV in the second, and that gain is counted. One that runs out of steps may have up to 50 meV left. The size correction (after Kumagai and Oba) uses a static permittivity of 18 to 20 by axis.", "Only its likeliest places were calculated, so a lower one may have been missed. Only the nearest neighbours are listed, so longer bonds may be left out.", "The remaining notes are on the crystal's structure and ground state.", "The gap in r²SCAN+rVV10 is typically 20 to 30% too narrow, by our tests."], "caution": "Some of these results are doubtful; see the notes after them.", "structure": {"cell": {"a": 7.587, "b": 4.15, "c": 15.844}, "sites": [["La", "4c", 0.145, 0.25, 0.2045], ["La", "4c", 0.2645, 0.25, 0.9558], ["S", "4c", 0.0103, 0.25, 0.3903], ["S", "4c", 0.1462, 0.25, 0.7802], ["S", "4c", 0.3714, 0.25, 0.567]], "relaxed_in": "r²SCAN+rVV10", "starting_structure": "a measured one from the Crystallography Open Database"}, "values": {"host_band_gap_eV": 1.92, "stable_charges": [2, 0, -2], "transition_levels": [{"charges": "+2/0", "above_valence_band_eV": 0.85, "below_conduction_band_eV": 1.06}, {"charges": "0/-2", "above_valence_band_eV": 1.89, "below_conduction_band_eV": 0.03}]}, "ground_state": {"method": "r²SCAN+rVV10", "program": "our DFT code", "energy_above_hull_meV_per_atom": 0, "magnetic_order": "none"}, "notes_on_the_results": {"notes": ["VASP then ran DD-RSH-CAM on six of the defect's structures and on the perfect cell, with the atoms held. Those are the states that were stable in r²SCAN or might become so, and the hybrid hasn't tested any other charge. The valence-band top is the perfect cell's highest level, moved by r²SCAN's step from its k-point to the true top, and the gap of 1.9 eV is DD-RSH-CAM's by our DFT code. DD-RSH-CAM's share of exact exchange falls from 100% at short range to 14% at long range, which is the inverse of the crystal's electronic permittivity, and is half way between at 0.4 Å.", "As the Fermi level rises through the gap, the defect's charge goes from +2 to 0, then −2. (+2/0) lies 0.85 eV above the valence-band top and 1.06 eV below the conduction-band bottom. It takes more than one electron at once (negative U), and there the charge +1 lies 0.52 eV higher. (0/−2) lies 1.89 eV above the valence-band top and 0.03 eV below the conduction-band bottom. It takes more than one electron at once (negative U), and there the charge −1 lies 0.40 eV higher.", "Counting from the valence-band top, the study from r²SCAN+rVV10's energies, in HSE06's gap of 1.7 eV, has (+2/0) at 0.63 eV; (0/−2) at 1.58 eV. That puts (+2/0) 1.10 eV and (0/−2) 0.15 eV below HSE06's conduction-band bottom.", "At a charge of −2, it has 4 La at 2.64 to 2.75 Å and 3 S at 2.87 to 2.95 Å. At a charge of 0, it has 1 S at 2.06 Å, and one S atom has moved 0.9 Å away from it. At a charge of +2, it has 2 S at 2.09 to 2.16 Å, and one La atom has moved 1.0 Å away from it.", "At a charge of +2, DD-RSH-CAM leaves a force of 0.8 eV/Å, net of any in the perfect cell, on an atom, so that state might gain up to some tenths of an eV by relaxing.", "Much of the conduction-band bottom lies on La, whose 4f levels r²SCAN+rVV10 misplaces, so the defect's levels are less sure than usual. That near the conduction-band bottom, and at so high a charge, (0/−2) may not lie in the gap at all, given the error of the correction for the cell's size.", "The remaining notes are on the crystal's structure and ground state.", "Learned potentials relaxed some other structures of this formula and put them higher, and DFT didn't calculate them, so one may still be lower."], "on_the_method": {"known_error": "This sort of defect wasn't checked systematically, but donors' levels deeper than 0.1 eV were 0.4 eV from measured ones on average, and anion vacancies' 0.2 eV."}}, "run_times": {"this_property": ["Our DFT code, r²SCAN DFPT permittivity and Born charges with their ground state (20 atoms, 40 k-points, further k-points of its own for the field's response): 56 s on 16 vCPUs (AMD EPYC).", "Our DFT code, RPA@r²SCAN dielectric matrix at one q-point with its ground state (20 atoms, 2 k-points, 2,081 empty bands, 150 eV screening cutoff): 2.4 min on 16 vCPUs (Intel Xeon).", "Our DFT code, DD-RSH-CAM single point (20 atoms, 30 k-points): 1.8 min on 32 vCPUs (AMD EPYC).", "Our DFT code, DD-RSH-CAM's screened stand-in single point with band energies (20 atoms, 30 k-points, bands at 1 k-point): 2.5 min on 32 vCPUs (Intel Xeon).", "Our DFT code, r²SCAN single point, 2 runs (20 atoms): 29 s (24 k-points) and 52 s (80 k-points) on 4 vCPUs (AMD EPYC).", "Our DFT code, r²SCAN single point with band energies (20 atoms, 24 k-points, bands at 44 k-points): 15 s on 16 vCPUs (AMD EPYC).", "Our DFT code, r²SCAN single point with band energies (20 atoms, 24 k-points, bands at 4 k-points): 21 s on 4 vCPUs (AMD EPYC).", "Our DFT code, HSE06 single point with band energies (20 atoms, 30 k-points, bands at 1 k-point): 2.1 min on 32 vCPUs (AMD EPYC).", "Our DFT code, r²SCAN single point with band energies (20 atoms, 40 k-points, bands at 4 k-points): 22 s on 4 vCPUs (AMD EPYC).", "Our DFT code, r²SCAN DFPT Γ-point phonons, permittivity and Born charges with their ground state (20 atoms, 40 k-points, further k-points of its own for the field's response): 1.7 min on 16 vCPUs (AMD EPYC).", "pydefect, finite-size charge corrections, 33 runs: 2 to 8 s each on 4 vCPUs, summing to 86 s.", "Its runs, timed or not, include those on the perfect crystal, and the semilocal search for the defect's structures."]}}